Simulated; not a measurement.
{"formula": "Ag2MnSnS4", "space_group": "I-4", "property": "dielectric response", "method": {"name": "r²SCAN finite displacements for the vibrations and the Born charges, by forces and Berry phases, and HSE06 perturbation theory for the electronic permittivity, at 0 K, in its magnetic order", "program": "dft", "known_error": "In our tests of this method on magnetic insulators in which HSE06 gave a value, most of them with a U, the electronic permittivity was typically 5% from the measured one (12 crystals, whose mean errors reached 10%), and the static one typically 7% (15, many measured at room temperature, whose mean errors reached 21%)."}, "notes": ["Perturbation theory here doesn't take r²SCAN with spin, so the electronic permittivity is HSE06's, on the same structure.", "The indices and the reflectance, at normal incidence, hold well below the gap and above the vibrations, and the polarisability is by Clausius and Mossotti's relation. A single permittivity is a mean over directions, and the single index and the reflectance follow from the mean electronic permittivity. The principal indices are listed lowest first, and the birefringence is their spread.", "Tensors have x along a and y in the plane of a and b, and a Born tensor is that of the atom at its site's listed position, with a row for each direction of the field. An element's sites are numbered in the structure's order.", "The listed frequencies are harmonic, at Γ and transverse, with each degenerate set given once. Stability away from Γ wasn't calculated.", "The static permittivity is for a cell that keeps its shape, so it leaves out any part from a piezoelectric strain.", "The values leave out spin–orbit coupling.", "The remaining notes are on the crystal's structure and ground state.", "r²SCAN can choose the wrong magnetic order, or give one to a crystal that really has none."], "caution": "Some of these results are doubtful; see the notes after them.", "values": {"static_permittivity": 8.52, "electronic_permittivity": 5.82, "ionic_permittivity": 2.7, "refractive_index": 2.41, "principal_refractive_indices": [2.401, 2.418, 2.418], "birefringence": 0.016, "reflectance_below_the_gap": 0.171, "electronic_polarisability_Å3_per_formula_unit": 27.8, "static_permittivity_tensor": [[8.46, 0, 0], [0, 8.46, 0], [0, 0, 8.64]], "electronic_permittivity_tensor": [[5.84, 0, 0], [0, 5.84, 0], [0, 0, 5.77]], "born_charges_e": [{"site": "Ag1", "mean": 1.08, "tensor": [[1.08, -0.1, 0], [0.1, 1.08, 0], [0, 0, 1.07]]}, {"site": "Ag2", "mean": 1.09, "tensor": [[1.19, 0.07, 0], [-0.07, 1.19, 0], [0, 0, 0.89]]}, {"site": "Mn", "mean": 2.01, "tensor": [[1.94, -0.21, 0], [0.21, 1.94, 0], [0, 0, 2.17]]}, {"site": "Sn", "mean": 3.22, "tensor": [[3.15, -0.03, 0], [0.03, 3.15, 0], [0, 0, 3.36]]}, {"site": "S", "mean": -1.85, "tensor": [[-1.68, 0.24, 0.13], [0.11, -1.99, -0.68], [0.02, -0.63, -1.87]]}], "infrared_active_frequencies_cm-1": [31, 53, 57, 80, 133, 159, 196, 208, 274, 291, 333, 337], "permittivity_that_each_adds": [0.06, 0.02, 0.03, 0.11, 0.13, 0.0, 0.57, 0.43, 0.65, 0.06, 0.36, 0.29], "other_optical_frequencies_cm-1": [231, 254, 322], "highest_polar_longitudinal_frequency_cm-1": 366}, "structure": {"cell": {"a": 5.824, "c": 11.134}, "sites": [["Ag", "2a", 0, 0, 0], ["Ag", "2c", 0, 0.5, 0.25], ["Mn", "2b", 0, 0, 0.5], ["Sn", "2d", 0, 0.5, 0.75], ["S", "8g", 0.2285, 0.2505, 0.6239]], "relaxed_in": "r²SCAN", "starting_structure": "a guess, made by putting other elements into another crystal's structure, and relaxing or resizing it with learned potentials"}, "ground_state": {"method": "r²SCAN", "program": "dft", "energy_above_hull_meV_per_atom": 0, "magnetic_order": "antiferromagnetic"}, "notes_on_the_results": {"notes": ["Of the 2.70 that the ions add to the mean permittivity, 0.65 comes from the vibration at 274 cm⁻¹ (kinetic energy 64% S and 30% Mn), 0.57 from that at 196 cm⁻¹ (83% S) and 0.43 from that at 208 cm⁻¹ (84% S and 12% Ag). The lowest vibration that adds 0.1 or more is at 80 cm⁻¹ (38% Ag, 29% Sn, 20% Mn and 13% S), and adds 0.11. The polar vibrations' mean frequency, weighted by what each adds and taken over inverse squares, is 190 cm⁻¹. That leaves out those under 57 cm⁻¹, which together add only 0.08.", "The lowest optical vibration's kinetic energy is 80% Ag and 13% S, and the highest one's 81% S and 17% Sn.", "Where the gap without exact exchange is narrow or closed, as it is here, HSE06's electronic permittivity can be far off.", "For comparison, the crystal was relaxed again and calculated wholly in PBEsol, with a U of 3.9 eV on Mn. Its volume there is 2.1% smaller. Its gap on the k-mesh is then 0.60 eV. That gives a mean electronic permittivity of 8.21 and a static one of 10.8, with the lowest vibration at 31 cm⁻¹. That relaxation, and any run in PBEsol with phonons or Berry phases, count in this record's times, but not in its values.", "The remaining notes are on the crystal's structure and ground state.", "Without a U, the gap in r²SCAN of a compound with moments on an open d shell can be several times too narrow."]}, "run_times": {"this_property": ["r²SCAN finite-difference Γ-point phonons with their ground state (16 atoms, 64 k-points, spin-polarised): 4.5 min on 16 vCPUs (AMD EPYC).", "r²SCAN single point with Berry-phase polarisation, 15 runs (16 atoms, 196 k-points, spin-polarised): 26 s to 2.0 min each on 16 vCPUs, summing to 15 min.", "HSE06 single point (16 atoms, 36 k-points, spin-polarised): 62 s on 16 vCPUs (AMD EPYC).", "HSE06 DFPT permittivity and Born charges with their ground state (16 atoms, 36 k-points, further k-points of its own for the field's response, spin-polarised): 19 min on 32 vCPUs (Intel Xeon).", "PBEsol+U single point, 3 runs (16 atoms, spin-polarised): from 16 s (36 k-points) to 40 s (128 k-points) on 4 vCPUs (AMD EPYC), summing to 94 s.", "PBEsol+U relaxation (16 atoms, 75 k-points, spin-polarised, 5 steps): 17 s on 16 vCPUs (AMD EPYC).", "PBEsol+U single point with band energies (16 atoms, 100 k-points, bands at 72 k-points, spin-polarised): 32 s on 16 vCPUs (AMD EPYC).", "PBEsol+U single point with band energies (16 atoms, 100 k-points, bands at 3 k-points, spin-polarised): 35 s on 4 vCPUs (AMD EPYC).", "PBEsol+U DFPT Γ-point phonons, permittivity and Born charges with their ground state (16 atoms, 100 k-points, further k-points of its own for the field's response, spin-polarised): 5.6 min on 16 vCPUs (Intel Xeon).", "Together these used 18 vCPU-hours."]}}